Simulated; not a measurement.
{"formula": "K2La6OsI12", "space_group": "P2_1/c", "property": "Bader charges", "method": {"name": "r²SCAN+rVV10, with Bader's analysis of the density", "program": "our DFT code", "known_error": "In our tests on over 100 crystals, our DFT code's and VASP's mean charges of an element differed by 0.01 e in the median, and by about 0.3 e at most, in perchlorates, where our DFT code's match a calculation with all the electrons."}, "notes": ["Sites are numbered by element in the order of the structure's list, and are given only where an element's atoms differ by 0.05 e or more.", "A Bader charge is not an oxidation state: in a salt it's usually smaller, and in an alloy it also counts how the atoms share the space.", "Our own script averages the atoms' charges, and gives any maximum of the density on a bond between two like atoms of a non-metal or metalloid to those atoms.", "The values leave out spin–orbit coupling.", "The remaining notes are on the crystal's structure and ground state.", "r²SCAN+rVV10 can choose the wrong magnetic order, or give one to a crystal that really has none."], "caution": "The crystal's structure or ground state is in some doubt; see the notes after the results.", "values": {"mean_charges_e": {"K": 0.87, "La": 1.58, "Os": -2.57, "I": -0.72}, "charges_of_unlike_sites_e": {"La1": 1.53, "La2": 1.64, "La3": 1.56}, "mean_basin_volumes_Å3": {"K": 25.2, "La": 24.6, "Os": 38.6, "I": 53.3}}, "structure": {"cell": {"a": 9.917, "b": 19.257, "c": 9.916, "beta": 108.35}, "sites": [["K", "4e", 0.4075, 0.1882, 0.5929], ["La", "4e", 0.0057, 0.0442, 0.735], ["La", "4e", 0.0222, 0.1476, 0.0988], ["La", "4e", 0.2949, 0.5137, 0.594], ["Os", "2a", 0, 0, 0], ["I", "4e", 0.0241, 0.106, 0.4196], ["I", "4e", 0.0953, 0.2059, 0.8167], ["I", "4e", 0.314, 0.6811, 0.5168], ["I", "4e", 0.327, 0.5698, 0.9096], ["I", "4e", 0.3476, 0.0295, 0.7934], ["I", "4e", 0.3683, 0.1448, 0.2253]], "relaxed_in": "r²SCAN+rVV10", "starting_structure": "a calculated one from the Materials Project"}, "ground_state": {"method": "r²SCAN+rVV10", "program": "our DFT code", "energy_above_hull_meV_per_atom": 7, "magnetic_order": "ferromagnetic", "kind_of_order_is_decided_in_this_method": false}, "notes_on_the_results": {"notes": ["The basins leave out 2% of the cell, where the density is under 0.001 electrons per bohr³.", "The remaining notes are on the crystal's structure and ground state.", "The magnetic order is undecided, since a rougher run with opposed spins, which are slight within the atomic spheres, ended near or below parallel spins and wasn't followed up.", "The ground state's band edges weren't searched for again with spin–orbit coupling, so its gap with that may be too wide.", "In r²SCAN+rVV10, a gap as narrow as this crystal's is often half the real one, or less."]}, "run_times": {"this_property": ["Our DFT code, r²SCAN+rVV10 single point with Bader charges (42 atoms, 24 k-points, spin-polarised): 11 min on 16 vCPUs (Intel Xeon)."]}}